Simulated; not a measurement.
{"formula": "Ba2MgGe2O7", "space_group": "P-42_1m", "property": "point defect", "of": {"defect": "Al on Mg's site"}, "method": {"name": "HSE06 supercell at one k-point, with the atoms held where r²SCAN left them after a search in PBEsol, and corrected for its size", "program": "VASP 6.6.1, with our DFT code for the band gap and the permittivities, and pydefect 0.10.1 for the correction"}, "notes": ["Charges from +1 to −1 were calculated, in a supercell of 48 atoms whose images lie 10.1 Å apart. There, at one mean-value k-point, away from Γ, VASP relaxed ten defect structures with PBEsol, and then, with r²SCAN, the best at each charge that the defect held. A relaxation stops, often at its first step in the second functional, once it is predicted to gain under 4 meV more in the first or 8 meV in the second, and that gain is counted. One that runs out of steps may have up to 50 meV left. The size correction (after Kumagai and Oba) uses a static permittivity of 7.7 to 8.9 by axis.", "Only the nearest neighbours are listed, so longer bonds may be left out.", "The remaining notes are on the crystal's structure and ground state.", "The gap in r²SCAN is typically 20 to 30% too narrow, by our tests."], "caution": "Some of these results are doubtful; see the notes after them.", "structure": {"cell": {"a": 8.388, "c": 5.562}, "sites": [["Ba", "4e", 0.1651, 0.6651, 0.4911], ["Mg", "2a", 0, 0, 0], ["Ge", "4e", 0.3589, 0.8589, 0.0421], ["O", "2c", 0, 0.5, 0.8394], ["O", "4e", 0.3612, 0.8612, 0.7315], ["O", "8f", 0.0792, 0.1829, 0.8142]], "relaxed_in": "r²SCAN", "starting_structure": "a calculated one from the Materials Project"}, "values": {"host_band_gap_eV": 5.52, "stable_charges": null, "transition_levels": [{"charges": "+1/-1", "above_valence_band_eV": null, "below_conduction_band_eV": null}]}, "ground_state": {"method": "r²SCAN", "program": "our DFT code", "energy_above_hull_meV_per_atom": 0, "magnetic_order": "none"}, "notes_on_the_results": {"notes": ["VASP then ran HSE06 on three of the defect's structures and on the perfect cell, with the atoms held. Those are the states that were stable in r²SCAN or might become so, and the hybrid hasn't tested any other charge. The valence-band top is the perfect cell's highest level, moved by r²SCAN's step from its k-point to the true top, and the gap of 5.5 eV is HSE06's by our DFT code.", "As the Fermi level rises through the gap, the defect's charge seems to go from +1 to −1. (+1/−1) isn't settled: at a charge of 0, the study in r²SCAN, with self-interaction taken out, traps its electron, and the hybrid binds it less than that study does, and by under 0.6 eV if at all, on a structure from that study. Whatever that state's energy, the charges +1 and −1 cross 4.87 eV above the valence-band top and 0.65 eV below the conduction-band bottom, so the donor level is at least that deep. The charge of −1 may not be stable at all, since the state at a charge of 0 may lie lower.", "Counting from the valence-band top, the study from r²SCAN's energies, in the same gap, has (+1/0) at 4.59 eV; (0/−1) unsettled at 4.93 eV. That study's energy at a charge of 0 isn't plain r²SCAN's, whose self-interaction tends to spread a carrier. The trapped electron's energy is taken from its orbital, as calculated in the same structure without that carrier. Not all of that study's levels are settled.", "At a charge of +1, it has 4 O at 1.79 Å, where Mg had 4 O at 1.97 Å. At a charge of −1, it has 4 O at 1.72 to 1.83 Å, where Mg had 4 O at 1.97 Å, and lies 0.3 Å off the site, and one O atom has moved 1.3 Å off its site.", "With self-interaction taken out, the study in r²SCAN traps an electron 0.93 eV from the conduction-band bottom, at a charge of 0. Methods can differ by half an eV or more on such a carrier, even on one structure.", "At a charge of −1 the extra electrons spread widely from each of the search's usual starting structures that settled in PBEsol, whose conduction band lies too low. So three distorted starting structures were relaxed again at a k-point where that band lies 0.76 eV higher. The lowest structure that kept those electrons localised was relaxed in r²SCAN at the usual k-point, and kept them there too.", "These further numbers aren't settled. A state at a charge of 0 isn't counted, since a carrier is bound less than in r²SCAN with its self-interaction taken out. If it is counted, then by HSE06's own states, at +1, 0 and −1, the metastable (+1/0) lies 0.08 eV below the conduction-band bottom.", "HSE06 often makes so wide a gap too narrow, by a few tenths of an eV or, in the widest, by over 2 eV, so levels may lie further from one edge or both than is given, and one just inside the true gap may be missed."], "on_the_method": {"known_error": "Twenty donors' levels were 0.13 eV from measured ones on average, but the eight deeper than 0.1 eV were 0.3 off and the worst 1.2."}}, "run_times": {"this_property": ["Our DFT code, r²SCAN single point (24 atoms, 24 k-points): 16 s on 4 vCPUs (AMD EPYC).", "Our DFT code, HSE06 single point with band energies (24 atoms, 16 k-points, bands at 1 k-point): 65 s on 16 vCPUs (AMD EPYC).", "Our DFT code, r²SCAN single point with band energies (24 atoms, 54 k-points, bands at 4 k-points): 25 s on 4 vCPUs (AMD EPYC).", "Our DFT code, r²SCAN DFPT Γ-point phonons, permittivity and Born charges with their ground state (24 atoms, 24 k-points, further k-points of its own for the field's response): 76 s on 16 vCPUs (AMD EPYC).", "pydefect, finite-size charge corrections, 15 runs: 2 to 3 s each on 4 vCPUs (AMD EPYC), summing to 31 s.", "Its runs, timed or not, include those on the perfect crystal, and the semilocal search for the defect's structures."]}}